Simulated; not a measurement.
{"formula": "ScNiRhCu", "space_group": "Pmmm", "property": "electric field gradients and quadrupole couplings", "method": {"name": "r²SCAN", "program": "our DFT code", "known_error": "In our tests on 74 crystals, 83 quadrupole couplings of various elements lay typically 10% from the measured ones, and within 25% four times in five, though small ones can be far off."}, "notes": ["The gradients are for atoms at rest. Vzz is the tensor's principal value of largest size. A coupling is the size of eQVzz/h, for the isotope's tabulated quadrupole moment Q (Stone, IAEA, INDC(NDS)-0833, 2021).", "The gradient at Ni is less sure than the known error says. In our repeats of gradients over 0.3 × 10²¹ V/m² that passed our other checks, our DFT code's and VASP's sizes differed by over a quarter at 17 of 48 sites of Ni and 12 of 44 of Ir, against 4% of all others."], "caution": "Some of these results are doubtful; see the notes after them.", "values": {"sites": {"Sc": {"Vzz_1e21_V_per_m2": 0.98, "asymmetry": 0.09, "isotope": "45Sc", "quadrupole_coupling_size_MHz": 5.2, "highest_NQR_line_MHz": 1.11}, "Ni": {"Vzz_1e21_V_per_m2": -2.4, "asymmetry": 0.14, "isotope": "61Ni", "quadrupole_coupling_size_MHz": 9.4, "highest_NQR_line_MHz": 4.72}, "Rh": {"Vzz_1e21_V_per_m2": -8.41, "asymmetry": 0.33}, "Cu": {"Vzz_1e21_V_per_m2": -3.14, "asymmetry": 0.97, "Vzz_axis": "along a", "isotope": "63Cu", "quadrupole_coupling_size_MHz": 16.7, "highest_NQR_line_MHz": 9.57}}}, "structure": {"cell": {"a": 3.638, "b": 3.81, "c": 3.91}, "sites": [["Sc", "1a", 0, 0, 0], ["Ni", "1d", 0.5, 0, 0.5], ["Rh", "1f", 0.5, 0.5, 0], ["Cu", "1g", 0, 0.5, 0.5]], "relaxed_in": "r²SCAN", "starting_structure": "a calculated one from the Alexandria database"}, "ground_state": {"method": "r²SCAN", "program": "our DFT code", "energy_above_hull_meV_per_atom": 56, "magnetic_order": "none"}, "notes_on_the_results": {"notes": ["By Löwdin's projections, Cu's d orbitals hold 9.71 electrons, and dxy + dx²−y² − (dxz + dyz)/2 − dz² is −0.01, with z along the axis of Vzz. These counts move charge from anions to cations, so they compare only between sites with like neighbours, and to about 0.03 electron. A positive imbalance makes Vzz more positive, but uneven p orbitals, which aren't counted, often outweigh it.", "At Sc, Ni and Rh, a coarser mesh of k-points may change the gradient by up to a quarter, or by 0.04 × 10²¹ V/m² where it is small.", "Where the asymmetry is near 1, Vzz's sign and axis say little."]}, "run_times": {"this_property": ["Our DFT code, r²SCAN single point with electric field gradients, 2 runs (4 atoms): 21 s (7,200 k-points) and 45 s (18,480 k-points) on 16 vCPUs (AMD EPYC).", "Our DFT code, r²SCAN single point (4 atoms, 3,744 k-points): 46 s on 4 vCPUs (AMD EPYC).", "Together these used 21 vCPU-minutes."]}}